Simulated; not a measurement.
{"formula": "TaPd4Cu3", "space_group": "I4/mmm", "property": "electric field gradients and quadrupole couplings", "method": {"name": "r²SCAN", "program": "our DFT code", "known_error": "In our tests on 74 crystals, 83 quadrupole couplings of various elements lay typically 10% from the measured ones, and within 25% four times in five, though small ones can be far off."}, "notes": ["The gradients are for atoms at rest. Vzz is the tensor's principal value of largest size. A coupling is the size of eQVzz/h, for the isotope's tabulated quadrupole moment Q (Stone, IAEA, INDC(NDS)-0833, 2021). A site's number counts its element's sites in the structure's order.", "Spin–orbit coupling is left out, which can move the gradients at and beside Ta. In our tests it moved some heavy elements' by next to nothing, and Bi's in Bi₂Se₃ by over half.", "The gradient at Pd is what is left of large parts that cancel. In our repeats of gradients over 0.3 × 10²¹ V/m² that passed our other checks, our DFT code's and VASP's sizes differed by over a quarter at 3 of 36 sites of Pd and 12 of 55 of Pt."], "caution": "Some of these results are doubtful; see the notes after them.", "structure": {"cell": {"a": 3.927, "c": 14.494}, "sites": [["Ta", "2a", 0, 0, 0], ["Pd", "8g", 0, 0.5, 0.1253], ["Cu", "2b", 0, 0, 0.5], ["Cu", "4e", 0, 0, 0.2541]], "relaxed_in": "r²SCAN", "starting_structure": "a calculated one from the Alexandria database"}, "values": {"sites": {"Ta": {"Vzz_1e21_V_per_m2": -8.36, "asymmetry": 0.0, "isotope": "181Ta", "quadrupole_coupling_size_MHz": 640, "highest_NQR_line_MHz": 137}, "Pd": {"Vzz_1e21_V_per_m2": -5.6, "asymmetry": 0.67, "isotope": "105Pd", "quadrupole_coupling_size_MHz": 89.4, "highest_NQR_line_MHz": 25.0}, "Cu1": {"Vzz_1e21_V_per_m2": -4.88, "asymmetry": 0.0, "Vzz_axis": "along c", "isotope": "63Cu", "quadrupole_coupling_size_MHz": 26.0, "highest_NQR_line_MHz": 13.0}, "Cu2": {"Vzz_1e21_V_per_m2": -1.18, "asymmetry": 0.0, "Vzz_axis": "along c", "isotope": "63Cu", "quadrupole_coupling_size_MHz": 6.29, "highest_NQR_line_MHz": 3.15}}}, "ground_state": {"method": "r²SCAN", "program": "our DFT code", "energy_above_hull_meV_per_atom": 44, "magnetic_order": "none"}, "notes_on_the_results": {"notes": ["By Löwdin's projections, Cu1's d orbitals hold 9.69 electrons, and dxy + dx²−y² − (dxz + dyz)/2 − dz² is −0.07, with z along the axis of Vzz; Cu2's d orbitals hold 9.80 electrons, and dxy + dx²−y² − (dxz + dyz)/2 − dz² is 0.00, with z along the axis of Vzz. These counts move charge from anions to cations, so they compare only between sites with like neighbours, and to about 0.03 electron. A positive imbalance makes Vzz more positive, but uneven p orbitals, which aren't counted, often outweigh it.", "At Ta and Pd, a coarser mesh of k-points may change the gradient by up to a quarter, or by 0.04 × 10²¹ V/m² where it is small."]}, "run_times": {"this_property": ["Our DFT code, r²SCAN single point with electric field gradients (8 atoms, 3,888 k-points): 16 s on 16 vCPUs (AMD EPYC).", "Our DFT code, r²SCAN single point with electric field gradients (8 atoms, 1,728 k-points): 37 s on 4 vCPUs (AMD EPYC).", "Our DFT code, r²SCAN single point (8 atoms, 800 k-points): 24 s on 4 vCPUs (AMD EPYC).", "Together these used 8.3 vCPU-minutes."]}}